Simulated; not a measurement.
{"formula": "CuNi2Se3", "space_group": "P2_1/m", "property": "Bader charges", "method": {"name": "r²SCAN+rVV10, with Bader's analysis of the density", "program": "our DFT code", "known_error": "In our tests on over 100 crystals, our DFT code's and VASP's mean charges of an element differed by 0.01 e in the median, and by about 0.3 e at most, in perchlorates, where our DFT code's match a calculation with all the electrons."}, "notes": ["Sites are numbered by element in the order of the structure's list, and are given only where an element's atoms differ by 0.05 e or more.", "A Bader charge is not an oxidation state: in a salt it's usually smaller, and in an alloy it also counts how the atoms share the space.", "Our own script averages the atoms' charges, and gives any maximum of the density on a bond between two like atoms of a non-metal or metalloid to those atoms.", "Electrons between the atoms, as in an electride, count as an atom's unless the density has a maximum there.", "The remaining notes are on the crystal's structure and ground state.", "Without a U, r²SCAN+rVV10 can turn an insulating sulfide or selenide with moments into a metal, as r²SCAN did GaV₄S₈ in our tests, though most such metals had no gap in HSE06 either."], "caution": "The crystal's structure or ground state is in some doubt; see the notes after the results.", "structure": {"cell": {"a": 6.735, "b": 3.466, "c": 9.32, "beta": 102.09}, "sites": [["Cu", "2e", 0.1053, 0.25, 0.0836], ["Ni", "2e", 0.5616, 0.25, 0.4242], ["Ni", "2e", 0.7132, 0.25, 0.7032], ["Se", "2e", 0.0707, 0.25, 0.8188], ["Se", "2e", 0.2201, 0.25, 0.4764], ["Se", "2e", 0.4595, 0.25, 0.1765]], "relaxed_in": "r²SCAN+rVV10", "starting_structure": "a calculated one from the Open Quantum Materials Database"}, "values": {"mean_charges_e": {"Cu": 0.41, "Ni": 0.36, "Se": -0.38}, "charges_of_unlike_sites_e": {"Ni1": 0.31, "Ni2": 0.41, "Se1": -0.42, "Se2": -0.33, "Se3": -0.38}, "mean_basin_volumes_Å3": {"Cu": 11.9, "Ni": 11.0, "Se": 24.2}}, "ground_state": {"method": "r²SCAN+rVV10", "program": "our DFT code", "energy_above_hull_meV_per_atom": 129, "magnetic_order": "antiferromagnetic"}, "notes_on_the_results": {"notes": ["The remaining notes are on the crystal's structure and ground state.", "DFT often gives a metal weak moments that the real one lacks, so this one's may not be real."]}, "run_times": {"this_property": ["Our DFT code, r²SCAN+rVV10 single point with Bader charges (24 atoms, 240 k-points, spin-polarised): 8.3 min on 16 vCPUs (Intel Xeon)."]}}